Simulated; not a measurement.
{"formula": "CaCu4P3", "space_group": "P4/mmm", "property": "surface energy and work function", "of": {"face": "(0 0 1)", "termination": "half a plane of Ca, with P at 1.12 Å beneath it as cut"}, "method": {"name": "r²SCAN on a slab", "program": "dft", "known_error": "In our r²SCAN tests, work functions were 0.2 eV too low on average and up to 0.7 (37 faces of 16 crystals), and five elements' mean surface energies within 21% of measurement; compounds' are untested."}, "notes": ["The surface stress is rough: in our test on one face of a metal, it went from 0.8 to 1.9 N/m with the mesh and the thickness.", "The cut leaves half of one plane on each side, and a face that ends in a whole plane can have very different values.", "The cut breaks 25.3 Ca–P (3.03 Å) and 6.3 P–P (2.24 Å) bonds per nm², for the two new faces together.", "The slab is bare and stoichiometric. A learned potential (PET-OMat) chose its cut and starting positions, from which r²SCAN relaxed it. A reconstruction may have been missed, and no other thickness was tried."], "values": {"surface_energy_J_per_m2": 1.0, "work_function_eV": 2.75, "tensile_surface_stress_averaged_over_directions_N_per_m": 2.6, "outer_atoms_move_out_from_slab_middle_A": {"Ca": -0.22}}, "structure": {"cell": {"a": 3.976, "c": 7.422}, "sites": [["Ca", "1a", 0, 0, 0], ["Cu", "4i", 0, 0.5, 0.3221], ["P", "1b", 0, 0, 0.5], ["P", "2h", 0.5, 0.5, 0.1511]], "relaxed_in": "r²SCAN", "starting_structure": "a calculated one from the Alexandria database", "slab": {"atoms": 32, "thickness_A": 14.8, "surface_cell": {"a": 5.62, "b": 5.62, "gamma": 90.0}}}, "ground_state": {"method": "r²SCAN", "program": "dft", "energy_above_hull_meV_per_atom": 0, "magnetic_order": "none"}, "run_times": {"this_property": ["The learned potential PET-OMat, first guess at the structure, which DFT may not use (8 atoms): 7 s on 4 vCPUs (Intel Xeon).", "The learned potential PET-OMat, screening and relaxations of candidate slabs, 3 runs (at most 112 atoms): from 31 s (1 face) to 5.4 min (12 faces) on 16 vCPUs, summing to 6.7 min.", "r²SCAN relaxation in a fixed cell, 3 runs (cell with vacuum, 5 steps): from 44 s (32 atoms, 49 k-points) to 2.0 min (32 atoms, 40 k-points) on 16 vCPUs (Intel Xeon), summing to 4.0 min.", "r²SCAN single point, 4 runs: from 38 s (16 atoms, 900 k-points) to 78 s (32 atoms, 70 k-points, cell with vacuum) on 16 vCPUs (Intel Xeon), summing to 3.5 min.", "r²SCAN single point, 2 runs (8 atoms): 67 s (1,904 k-points) and 1.8 min (1,680 k-points) on 4 vCPUs (Intel Xeon).", "Together these used 4.0 vCPU-hours.", "These runs were for 3 cuts of its faces together."]}}